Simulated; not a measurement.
{"formula": "Al2CrCl8", "space_group": "Pca2_1", "property": "orbital make-up of the electronic states", "method": {"name": "r²SCAN+U+rVV10 (U = 1 eV on Cr), with Löwdin's projections of the states", "program": "our DFT code", "known_error": "In our tests on eleven compounds of Cr to Ni, VASP's U, which acts on other orbitals than our DFT code's, gave the d states 1 to 9 points more of the valence edge, in one made the lowest empty state another band's, and moved the d states' centre up by up to 0.4 eV and the anion's p down by up to 0.6 in the five where those were compared, while another choice of orbitals often changes a share by 10 to 60% of itself."}, "notes": ["Our DFT code projects the states on free atoms' orbitals, made orthogonal by Löwdin's method, and our own script averages over energy, so counts and shares are approximate.", "A shell's centre is the mean energy of the middle 80% of its filled states, over all its element's atoms, and its marks are the means around their 10% and 90% points. Its count includes its share of the bonds, so a formally empty shell has one too.", "Energies are from the valence-band top, and states are counted down to −17 eV. A shell may have gaps between its marks, so its centre is a mean and needn't be a level. Weight in a distant band can pull a mark far out, and the centre too.", "The U lowers the filled states of the shell that it acts on and raises the empty ones, so these figures depend on its size.", "The shares of the highest filled and the lowest empty state are means over any states that are degenerate with them. Those within 0.3 eV can differ, since a flatter band nearby can outweigh that state.", "The rest of the states lies in shells that aren't named, such as most elements' outer s, or in no orbital, as between the atoms. Most metals' empty p shells aren't projected on, so their neighbours' counts and shares take in part of that weight.", "The remaining notes are on the crystal's structure and ground state.", "In our tests on five chlorides and bromides, the gap in r²SCAN with a U was up to 1.5 eV too narrow.", "r²SCAN+U+rVV10 can choose the wrong magnetic order, or give one to a crystal that really has none."], "caution": "The crystal's structure or ground state is in some doubt; see the notes after the results.", "values": {"filled_shells": {"Al 3p": {"electrons_per_atom": 1.5, "centre_eV": null, "lower_mark_eV": null, "upper_mark_eV": -3.3}, "Cr 3d": {"electrons_per_atom": 4.6, "centre_eV": -1.85, "lower_mark_eV": -4.7, "upper_mark_eV": -0.2}, "Cl 3p": {"electrons_per_atom": 5.4, "centre_eV": -3.47, "lower_mark_eV": -5.4, "upper_mark_eV": -2.1}}, "shares_within_0.3_eV_of_the_valence_band_top_percent": {"Cr 3d": 70, "Cl 3p": 24, "Al 3p": 1, "the rest": 5}, "shares_within_0.3_eV_of_the_conduction_band_bottom_percent": {"Cr 3d": 70, "Cl 3p": 24, "the rest": 5}, "shares_of_the_highest_filled_state_percent": {"Cr 3d": 68, "Cl 3p": 27, "the rest": 5}, "shares_of_the_lowest_empty_state_percent": {"Cr 3d": 71, "Cl 3p": 23, "Al 3p": 1, "the rest": 6}, "other_spins_edge_below_the_valence_band_top_eV": 1.84, "other_spins_edge_above_the_conduction_band_bottom_eV": 1.87, "top_and_bottom_have_opposite_spins": false}, "structure": {"cell": {"a": 14.808, "b": 5.983, "c": 12.67}, "sites": [["Al", "4a", 0.0099, 0.1192, 0], ["Al", "4a", 0.2388, 0.6255, 0.1822], ["Cr", "4a", 0.1257, 0.2528, 0.591], ["Cl", "4a", 0.0071, 0.4744, 0.0006], ["Cl", "4a", 0.0066, 0.0174, 0.66], ["Cl", "4a", 0.1233, 0.9892, 0.9227], ["Cl", "4a", 0.1166, 0.018, 0.436], ["Cl", "4a", 0.1253, 0.4982, 0.2602], ["Cl", "4a", 0.1346, 0.4879, 0.746], ["Cl", "4a", 0.2452, 0.4872, 0.5224], ["Cl", "4a", 0.2422, 0.9808, 0.182]], "relaxed_in": "r²SCAN+U+rVV10 (U = 1 eV on Cr)", "starting_structure": "a calculated one from the Materials Project"}, "ground_state": {"method": "r²SCAN+U+rVV10", "program": "our DFT code", "energy_above_hull_meV_per_atom": 21, "magnetic_order": "ferromagnetic", "kind_of_order_is_decided_in_this_method": false}, "notes_on_the_results": {"notes": ["Part of Al 3p lies far down, among the s bands, which pull its lower mark down to −16.1 eV, and can pull its centre too, which comes out at −9.16 eV, so neither is given as a value.", "The remaining notes are on the crystal's structure and ground state.", "An estimate puts this formula's other structure higher. It rests on a stored DFT result in our DFT code's r²SCAN+U, shifted by a fit to the scale of our DFT code's r²SCAN+U+rVV10. Only the shift depends on a structure that a learned potential relaxed.", "The magnetic order is undecided, since the lowest states are too close to rank with confidence.", "The electrons with a U may settle in several states, and this is the lowest that a search found in this cell."]}, "run_times": {"this_property": ["Our DFT code, r²SCAN+U+rVV10 single point with density of states (44 atoms, 45 k-points, 200-point k-mesh for the density of states, spin-polarised): 14 min on 16 vCPUs (Intel Xeon)."]}}